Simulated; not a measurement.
{"formula": "NaTeO2Cl", "space_group": "P2_1/m", "property": "refractive index and optical absorption", "method": {"name": "r²SCAN by independent particles, moved to HSE06's gap, without excitons, local fields, phonons or spin–orbit coupling", "program": "dft", "known_error": "In our tests on 54 crystals with direct gaps over 1.2 eV, it missed the refractive index measured below the gap by 3% on average, while Abbe numbers were about a quarter too high, and absorption near the edge was often only half the measured."}, "notes": ["If p, d or f levels of Te form a band edge, spin–orbit coupling mixes them, which can brighten a weak or forbidden transition, though not one that parity forbids, and can shrink the spread between polarisations.", "Coordinates of k are in the reciprocal axes of the conventional cell.", "The remaining notes are on the crystal's structure and ground state.", "The gap in r²SCAN is typically 20 to 30% too narrow, by our tests."], "caution": "Some of these results are doubtful; see the notes after them.", "structure": {"cell": {"a": 6.115, "b": 4.024, "c": 7.603, "beta": 101.53}, "sites": [["Na", "2e", 0.2014, 0.25, 0.4475], ["Te", "2e", 0.1607, 0.25, 0.8948], ["Cl", "2e", 0.5678, 0.25, 0.2885], ["O", "2e", 0.9315, 0.25, 0.055], ["O", "2e", 0.9756, 0.25, 0.676]], "relaxed_in": "r²SCAN", "starting_structure": "a calculated one, made by putting other elements into a structure from the Materials Project or the Crystallography Open Database and relaxing it with the learned potential PET-OMat"}, "values": {"refractive_index_at_long_wavelengths": 1.93, "electronic_permittivity": 3.73, "refractive_index_at_589_nm": 1.99, "refractive_index_at_589_nm_by_polarisation": {"at 33° from a": 1.85, "at 21° from c": 2.04, "along b": 2.07}, "birefringence_at_long_wavelengths": 0.196, "birefringence_at_589_nm": 0.226, "abbe_number": 23, "onset_of_direct_absorption_at_1_per_μm_eV": 4.67, "onset_above_band_gap_eV": 0.37, "onset_of_direct_absorption_at_10_per_μm_eV": 4.76, "direct_absorption_at_589_nm_per_μm": 0, "efficiency_of_an_ideal_solar_cell_0.5_μm_thick_by_direct_absorption_percent": 0.0}, "ground_state": {"method": "r²SCAN", "program": "dft", "energy_above_hull_meV_per_atom": 23, "magnetic_order": "none"}, "notes_on_the_results": {"notes": ["Every transition is moved up by 0.73 eV, which makes the least direct gap 4.67 eV, as in HSE06. The band gap in HSE06 is 4.30 eV, and without phonons nothing is absorbed between the two.", "The transition across r²SCAN's least direct gap, at a point near k = (0.27, 0.33, 0.27), is weak: its Kane energy 2|p|²/m is 0.88 eV, as a mean over polarisations. The first transition at that point whose mean Kane energy is 1 eV or more lies 0.26 eV higher. But absorption is strong just above that gap, so the transition across the least direct gap doesn't describe the edge.", "Some polarisation reaches 1 per μm at 4.67 eV, and at 5.08 eV all of them do, a spread of 0.42 eV. The first polarisation lies along b and the last at 48° from c, 90° apart.", "Up to 12 eV, the mean ε₂, smoothed by 0.1 eV, has peaks of 6.1 at 6.3 eV and 3.6 at 11.5 eV.", "Spin–orbit coupling, which is left out, narrows the least direct gap by 0.06 eV, and may move the onsets by as much.", "The onsets share the error of HSE06's gap. In our tests on crystals other than halides to which it gave 4 to 6 eV, HSE06 missed 14 measured band gaps by 0.4 eV on average, nearly always too narrow, and 28 edges of absorption by as much, either way."]}, "run_times": {"this_property": ["HSE06 single point with band energies (10 atoms, 45 k-points, bands at 9 k-points): 23 s on 16 vCPUs (Intel Xeon).", "r²SCAN single point with independent-particle optics (10 atoms, 96 k-points, 48-point k-mesh for the optics, 81 bands, k·p interpolation between the k-points): 52 s on 4 vCPUs (Intel Xeon).", "r²SCAN single point with independent-particle optics (10 atoms, 96 k-points, 1 k-point for the optics, 20 empty bands): 23 s on 4 vCPUs (Intel Xeon).", "Together these used 11 vCPU-minutes."]}}